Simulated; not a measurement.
{"formula": "CaRuVO6", "space_group": "P-31c", "property": "magnetic ordering temperature, exchange couplings and magnons", "method": {"name": "r²SCAN fit to collinear orders' energies, with a classical Monte Carlo", "program": "The DFT code and UppASD 6.0.2", "known_error": "On insulators in our tests, it came within a quarter of the measured ordering temperature for 8 of 17, and was mostly too high."}, "notes": ["These values belong to the calculated collinear order, which may well not be the real one, and another order would have others.", "The couplings are from the energies of collinear orders, with the relaxed crystal held. 10 runs were made, in cells of up to 36 atoms. The k-meshes have 24 to 48 points.", "The model leaves out anisotropy, which can hold a collinear order against a small gain.", "The Curie–Weiss temperature is much rougher than an ordering temperature, and can have the wrong sign where couplings compete.", "A coupling's neighbours are the number of such pairs that an atom of its first site has, on average.", "With the same couplings, quantum spins S would have mean-field and Curie–Weiss temperatures (S + 1)/S times as large as these classical ones.", "The remaining notes are on the crystal's structure and ground state.", "A non-collinear magnetic order, of which none was calculated, may be lower.", "r²SCAN can choose the wrong magnetic order, or give one to a crystal that really has none."], "caution": "Some of these results are doubtful; see the notes after them.", "structure": {"cell": {"a": 5.047, "c": 9.973}, "sites": [["Ca", "2b", 0, 0, 0], ["Ru", "2c", "1/3", "2/3", 0.25], ["V", "2d", "2/3", "1/3", 0.25], ["O", "12i", 0.0096, 0.3773, 0.6453]], "relaxed_in": "r²SCAN", "starting_structure": "a calculated one from the Alexandria database"}, "values": {"neel_temperature_K": null, "mean_field_temperature_K": null, "curie_weiss_temperature_K": -108, "model_keeps_the_order": false, "magnon_bandwidth_meV": null, "mean_spins_with_what_they_induce_μB": {"Ru": 3.0}, "chief_couplings": [{"pair": "Ru–Ru", "distance_Å": 5.05, "neighbours": 6, "spins": "67% opposed", "J_meV": -4.05}, {"pair": "Ru–Ru", "distance_Å": 5.78, "neighbours": 6, "spins": "67% opposed", "J_meV": -0.53}, {"pair": "Ru–Ru", "distance_Å": 7.67, "neighbours": 6, "spins": "parallel", "J_meV": -0.07}]}, "ground_state": {"method": "r²SCAN", "program": "dft", "energy_above_hull_meV_per_atom": 67, "magnetic_order": "antiferromagnetic"}, "notes_on_the_results": {"notes": ["They are fitted to E = −Σ J e·e over pairs of unit vectors, so a positive J favours parallel spins. There are 3 couplings, out to 7.7 Å, which take in those of longer bonds. The fit misses the energies by 0.00 meV per spin, where those energies span 18 meV per spin.", "All of one atom's couplings add up to: Ru +8.73 meV. In such a sum each counts as positive where it favours this order. In the model, parallel spins lie 18 meV per spin above this order, with the structure held.", "Cooled in UppASD, the model ends in a spiral or canted state, 1.7 meV per spin below this order. That gain is 28.2% of the cooled state's energy. In that state the Ru–Ru pairs at 5.05 Å that are parallel in this order have a mean cosine of −0.50, and the Ru–Ru pairs at 5.05 Å that are opposed in this order have a mean cosine of −0.50.", "In a classical Monte Carlo (UppASD) the cooled state orders at 11 K, against 47 K in mean field. Since that state isn't the collinear order that was calculated, neither of its temperatures is given as a value. In two directions or three the order has next to no stiffness against a slow twist, since its couplings are weak there, or cancel. The Monte Carlo's figure then rests on what little holds the order together, and on the shape of the sample that was simulated, so it isn't given as a value. Whether and where the real crystal orders would also depend on quantum fluctuations and on the anisotropy, which is left out.", "The remaining notes are on the crystal's structure and ground state.", "Without a U, the gap in r²SCAN of a compound with moments on an open d shell can be several times too narrow.", "The ground state leaves out spin–orbit coupling, which is strong on Ru, and can change or remove the moments, and with them the order and any gap."]}, "run_times": {"this_property": ["r²SCAN single point, 8 runs (36 atoms, spin-polarised): from 11 s to 22 s (both of those: 24 k-points) on 16 vCPUs (AMD EPYC), summing to 2.0 min.", "r²SCAN single point, 2 runs (18 atoms, 48 k-points, spin-polarised): 10 to 12 s each on 4 vCPUs (AMD EPYC).", "UppASD, classical Heisenberg Monte Carlo temperature scan with the model's ground state (4 spins and 36 couplings per cell, supercells of some thousands of spins): 54 s on 16 vCPUs (AMD EPYC).", "Together these used 47 vCPU-minutes."]}}